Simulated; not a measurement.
{"formula": "Sb5O7I", "space_group": "P2_1/c", "property": "band gap", "method": {"name": "HSE06, without phonons or spin–orbit coupling, but for the values that name the coupling", "program": "dft", "known_error": "In our tests on 31 oxides and halides of Zn, Cd, Ga, In, Ge, Sn or Sb, HSE06's gap was nearly always narrower than the measured one, by 0.55 eV on average."}, "notes": ["The change that spin–orbit coupling makes to the gap is from HSE06 made self-consistent with it.", "HSE06's band edges weren't searched for again with the coupling, so its gap with that may really be narrower.", "Coordinates of k are in the reciprocal axes of the conventional cell."], "caution": "The crystal's structure or ground state is in some doubt; see the notes after the results.", "values": {"band_gap_eV": 3.56, "gap_type": "direct", "valence_top_at": "Γ", "conduction_bottom_at": "Γ", "least_direct_gap_eV": 3.56, "band_gap_with_spin_orbit_eV": 3.37, "least_direct_gap_with_spin_orbit_eV": 3.37}, "measured": ["Measured: optical gap 3.3 eV (2MC, single crystal, 298 K, optical absorption edge)."], "structure": {"cell": {"a": 6.77, "b": 12.652, "c": 13.475, "beta": 121.19}, "sites": [["Sb", "4e", 0.0424, 0.2363, 0.0963], ["Sb", "4e", 0.3268, 0.241, 0.4332], ["Sb", "4e", 0.3263, 0.5506, 0.0814], ["Sb", "4e", 0.3308, 0.548, 0.5721], ["Sb", "4e", 0.3441, 0.7438, 0.2581], ["O", "4e", 0.0189, 0.6116, 0.5025], ["O", "4e", 0.102, 0.6709, 0.0418], ["O", "4e", 0.3383, 0.2479, 0.5869], ["O", "4e", 0.3964, 0.6681, 0.4948], ["O", "4e", 0.4578, 0.633, 0.7147], ["O", "4e", 0.4754, 0.6164, 0.004], ["O", "4e", 0.4804, 0.1383, 0.2766], ["I", "4e", 0.0318, 0.0051, 0.7446]], "relaxed_in": "r²SCAN+rVV10", "starting_structure": "a measured one from the Crystallography Open Database"}, "ground_state": {"method": "r²SCAN+rVV10", "program": "dft", "energy_above_hull_meV_per_atom": 4, "band_gap_eV": 2.98, "band_gap_with_spin_orbit_eV": 2.8, "magnetic_order": "none"}, "notes_on_the_results": {"notes": ["The conduction bands are as low at the zone-boundary point k = (0.5, 0, −1), to within 0.01 eV.", "The remaining notes are on the crystal's structure and ground state.", "The ground state's band edges weren't searched for again with spin–orbit coupling, so its gap with that may be too wide."]}, "run_times": {"this_property": ["HSE06 single point with band energies (52 atoms, 6 k-points, bands at 7 k-points): 64 s on 32 vCPUs (AMD EPYC).", "HSE06 single point with band energies (52 atoms, 4 k-points, bands at 1 k-point): 65 s on 32 vCPUs (Intel Xeon).", "HSE06+SOC single point with band energies (52 atoms, 4 k-points, bands at 1 k-point): 5.0 min on 32 vCPUs (Intel Xeon).", "Together these used 3.8 vCPU-hours."]}}